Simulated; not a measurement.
{"formula": "La2MnIr3", "space_group": "R-3m", "property": "surface energy and work function", "of": {"face": "(0 0 0 1)", "termination": "half a plane of Mn, with La at 0.49 Å beneath it as cut"}, "method": {"name": "r²SCAN on a slab", "program": "dft", "known_error": "In our r²SCAN tests on four faces of Fe and Ni, work functions were 0.25 to 1.0 eV too low, and Fe's mean surface energy matched measurement; other magnets' are untested."}, "notes": ["The slab was started in the crystal's magnetic order, and no other was tried at the face.", "The surface stress is rough: in our test on one face of a metal, it went from 0.8 to 1.9 N/m with the mesh and the thickness.", "The moments are sizes, for each element's outermost atoms, however deep those lie. Each is within a sphere whose radius is about 0.4 of its atom's shortest bond, so a change in that bond at the face changes the value by that alone.", "The cut leaves half of one plane on each side, and a face that ends in a whole plane can have very different values.", "The slab is bare and stoichiometric. A learned potential (PET-OMat) chose its cut and starting positions, from which r²SCAN relaxed it. A reconstruction may have been missed, and no other thickness was tried.", "The values leave out spin–orbit coupling.", "The remaining notes are on the crystal's structure and ground state.", "r²SCAN can give a metal moments that are too large, or that the real one lacks, and can choose the wrong order."], "caution": "The crystal's structure or ground state is in some doubt; see the notes after the results.", "structure": {"cell": {"a": 5.659, "c": 12.402}, "sites": [["La", "6c", 0, 0, 0.3731], ["Mn", "3a", 0, 0, 0], ["Ir", "9d", 0.5, 0, 0.5]], "relaxed_in": "r²SCAN", "starting_structure": "a guess, made by putting other elements into another crystal's structure, and relaxing or resizing it with learned potentials", "slab": {"atoms": 36, "thickness_A": 12.4, "surface_cell": {"a": 5.66, "b": 9.79, "gamma": 90.0}}}, "values": {"surface_energy_J_per_m2": 1.51, "work_function_eV": 2.56, "tensile_surface_stress_averaged_over_directions_N_per_m": 3.5, "outer_atoms_move_out_from_slab_middle_A": {"Mn": -0.18}, "moment_within_spheres_of_topmost_atoms_μB": {"Mn": 3.98}, "their_moment_within_spheres_in_the_crystal_μB": {"Mn": 3.61}}, "ground_state": {"method": "r²SCAN", "program": "dft", "energy_above_hull_meV_per_atom": 0, "magnetic_order": "antiferromagnetic"}, "notes_on_the_results": {"notes": ["The cut breaks 21.6 La–Ir (3.03 to 3.04 Å), 10.8 La–La (3.41 Å), 10.8 La–Mn (3.30 to 3.31 Å) and 10.8 Mn–Ir (2.63 to 2.64 Å) bonds per nm², for the two new faces together.", "Another cut of this face gives 1.54 J/m², as the mean of its two sides.", "The remaining notes are on the crystal's structure and ground state.", "In its magnetic order, a distortion strains the crystal by up to 0.3%, which is averaged out in the structure that is given."]}, "run_times": {"this_property": ["The learned potential PET-OMat, first guess at the structure, which DFT may not use (12 atoms): 10 s on 4 vCPUs (AMD EPYC).", "The learned potential PET-OMat, screening and relaxations of candidate slabs, 4 runs (at most 96 atoms): from 63 s (1 face) to 2.4 min (12 faces) on 16 vCPUs, summing to 6.0 min.", "r²SCAN relaxation in a fixed cell, 5 runs (spin-polarised, cell with vacuum): from 3.6 min (24 atoms, 49 k-points, 8 steps) to 6.4 min (36 atoms, 28 k-points, 10 steps) on 16 vCPUs, summing to 24 min.", "r²SCAN relaxation in a fixed cell (72 atoms, 20 k-points, spin-polarised, cell with vacuum, 7 steps): 9.3 min on 32 vCPUs (Intel Xeon).", "r²SCAN single point, 11 runs (spin-polarised): from 72 s (12 atoms, 960 k-points) to 10 min (72 atoms, 35 k-points, cell with vacuum) on 16 vCPUs, summing to 32 min.", "Together these used 22 vCPU-hours.", "These runs were for 6 cuts of its faces together."]}}